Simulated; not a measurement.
{"formula": "HfTaCo", "space_group": "Fmmm", "property": "electric field gradients and quadrupole couplings", "method": {"name": "r²SCAN", "program": "dft", "known_error": "In our tests on 74 crystals, 83 quadrupole couplings of various elements lay typically 10% from the measured ones, and within 25% four times in five, though small ones can be far off."}, "notes": ["The gradients are for atoms at rest. Vzz is the tensor's principal value of largest size. A coupling is the size of eQVzz/h, for the isotope's tabulated quadrupole moment Q (Stone, IAEA, INDC(NDS)-0833, 2021).", "Spin–orbit coupling is left out, which can move the gradients at and beside Hf and Ta. In our tests it moved some heavy elements' by next to nothing, and Bi's in Bi₂Se₃ by over half.", "The remaining notes are on the crystal's structure and ground state.", "r²SCAN puts the magnetic metals Cr, Fe and Co too low in energy beside many of their compounds, so one that has been made can seem unstable, most of all where that element is among its competing phases."], "caution": "Some of these results are doubtful; see the notes after them.", "values": {"sites": {"Hf": {"Vzz_1e21_V_per_m2": -25.6, "asymmetry": 0.95, "isotope": "177Hf", "quadrupole_coupling_size_MHz": 2086, "highest_NQR_line_MHz": 403}, "Ta": {"Vzz_1e21_V_per_m2": 8.1, "asymmetry": 0.29, "isotope": "181Ta", "quadrupole_coupling_size_MHz": 621, "highest_NQR_line_MHz": 132}, "Co": {"Vzz_1e21_V_per_m2": 0.93, "asymmetry": 0.44, "Vzz_axis": "along c", "isotope": "59Co", "quadrupole_coupling_size_MHz": 9.48, "highest_NQR_line_MHz": 1.99}}}, "structure": {"cell": {"a": 5.179, "b": 8.517, "c": 8.875}, "sites": [["Hf", "8h", 0, 0.1696, 0], ["Ta", "8i", 0, 0, 0.3379], ["Co", "8f", 0.25, 0.25, 0.25]], "relaxed_in": "r²SCAN", "starting_structure": "a calculated one from the Open Quantum Materials Database"}, "ground_state": {"method": "r²SCAN", "program": "dft", "energy_above_hull_meV_per_atom": 104, "magnetic_order": "none"}, "notes_on_the_results": {"notes": ["By Löwdin's projections, Co's d orbitals hold 7.88 electrons, and dxy + dx²−y² − (dxz + dyz)/2 − dz² is −0.10, with z along the axis of Vzz. These counts move charge from anions to cations, so they compare only between sites with like neighbours, and to about 0.03 electron. A positive imbalance makes Vzz more positive, but uneven p orbitals, which aren't counted, often outweigh it.", "At Hf and Ta, a coarser mesh of k-points may change the gradient by up to a quarter, or by 0.04 × 10²¹ V/m² where it is small.", "Where the asymmetry is near 1, Vzz's sign and axis say little."]}, "run_times": {"this_property": ["r²SCAN single point with electric field gradients (6 atoms, 4,000 k-points): 24 s on 16 vCPUs (AMD EPYC).", "r²SCAN single point with electric field gradients (6 atoms, 1,920 k-points): 42 s on 4 vCPUs (AMD EPYC).", "r²SCAN single point (6 atoms, 864 k-points): 30 s on 4 vCPUs (AMD EPYC).", "Together these used 11 vCPU-minutes."]}}